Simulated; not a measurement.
{"title": "HF splitting its H–F bond, from starts over La and O, on bare hexagonal La₂O₃(0001)", "sort": "an etchant's dissociation", "process": "chemical etching, by neutral molecules or atoms in a vacuum, with no ions, light or solvent", "equation": "the surface + HF(g) → F (on 1 La) + H (on 1 O)", "notation": "A star marks an atom that is bound to the rest of the solid, a dot a dangling bond, and (g) one molecule or atom in the gas.", "surface": "bare hexagonal La₂O₃(0001).", "molecules": ["HF, hydrogen fluoride"], "series": [{"series": "A molecule parts over two of the surface's atoms (the proton's relay: none; the surface: bare hexagonal La₂O₃(0001); the atoms to which its halves are drawn: La and O)", "what_changes": "the etchant", "here": "HF"}, {"series": "A molecule parts over two of the surface's atoms (the etchant: HF; the proton's relay: none; the atoms to which its halves are drawn: a cation and O)", "what_changes": "the surface and its site", "here": "bare hexagonal La₂O₃(0001); La and O"}, {"series": "A molecule parts over two of the surface's atoms (the etchant: HF; the proton's relay: none; the surface: bare hexagonal La₂O₃(0001); the atoms to which its halves are drawn: La and O; the earlier steps' gas: HF)", "what_changes": "the number of earlier steps on that atom", "here": "0"}], "method": {"slab": "The slab was cut from the bulk crystal, with 2 layers of five planes, of which the lowest is held. Its back is bare and relaxed. For this record DFT relaxed all but the 45 held atoms of the slab's 90 (La₃₆O₅₄), in a periodic cell of 11.79 by 11.79 Å at 120° (1.20 nm²) that is 27.5 Å high. The cell's sides and the held atoms' places were set beforehand, with our DFT code, another plane-wave PAW code.", "dft": "Plane-wave PAW DFT in VASP 6.6.1, with a cutoff of 500 eV, the Γ point alone, Gaussian smearing of 0.01 eV and a dipole correction. Each gas is one molecule in a box, at the same cutoff. The PAW datasets are VASP's F_GW_new, H_GW, La_GW and O_GW_new, whose projectors are applied in real space on slabs. Structures were converged on r²SCAN+rVV10's own forces, to 0.03 eV/Å unless a doubt says otherwise, by our optimiser, in which a learned potential only chooses the next point. Each energy is then a single point from a fresh start, with its total moment held at a whole number. Where a closed shell on a slab had orbitals that polarise easily, or a narrow gap, a start with opposed moments was tried too, and a triplet if that won, if the gap was narrow or, in r²SCAN+rVV10, if one atom had filled and empty levels close together. A molecule with a small gap was tried at other total moments. Other methods began from r²SCAN+rVV10's moments, and on a slab kept an open shell's total. The lowest state is given, and that search can miss a lower one. The values in HSE06-D3(BJ), rev-vdW-DF2 and RPBE are such single points on r²SCAN+rVV10's structures, and not those methods' own minima or saddles. RPBE has no dispersion term, so can put a state that dispersion binds, as it does a large adsorbed molecule, far too high. Short launches in RPBE start each run, seed its spins, and print the charges of r²SCAN+rVV10's orbitals, which they then hold still. Their energies and forces, of which VASP can warn, aren't used. HSE06's exact exchange is on VASP's coarser grid (PRECFOCK = Fast), which by an estimate puts about 1% of such cases off by 0.02 to 0.05 eV, or over 10% of a small value.", "search": "Paths were searched with the potential PET-MAD (PET-MAD-S 1.6, learned from r²SCAN without spin), with D3(BJ) added. From 3 choices of reacting atoms it relaxed 80 poses with the bonds half made, tried to climb from 16 of them to saddles, and drove the bonds from 10 other starts, and found 10 paths, repeats included. One of the lowest paths was then tried in DFT. A lower path, or another reaction altogether, may exist. Any barrier between the gas and the path's start wasn't searched for in DFT. Beside those counts, a second search from 38 new starts, with another learned potential, offered DFT no further path.", "zero_point_terms": "They are harmonic, from the vibrations of 11 atoms at and around the reacting bonds, with all the others held. DFT's are from central differences of 0.03 Å, which soften the turning of an X–H, so that a free H₂'s or HF's reads up to about 200i cm⁻¹. "}, "known_errors": ["This sort of step hasn't been checked against measurements. Where 17 saddles from the same search were set against experiments, mostly for small molecules on silicon and metals, r²SCAN+rVV10's energy from the gas was off by 0.38 eV on average (70% of their mean size), and too low in 16. These checks, and any counts of repeated searches, are from calculations in our DFT code, another code. The quickest 26 of 28 steps that were searched afresh in both codes had the same sort of outcome, though in one a search found only a part of the path. Their r²SCAN+rVV10 barriers and other energies differed by a mean 0.018 eV (under 2%), and by at most 0.05 eV but for two reaction energies (0.13 and 0.28 eV), whose searches probably found different products. The other 2 weren't compared.", "In a random 44 steps with a whole barrier, a harder search from another seed moved that by a mean 0.04 eV (3%), and lowered no highest saddle by over 0.05 eV, but in two it found only a barrier 0.3 or 0.5 eV (5 or 48%) higher. Of eight with a partial or stray path, it lowered one by 1.05 eV (75% of those barriers' mean). Of 11 with no barrier, it gave a saddle in one. ", "Energies are electronic ones, extrapolated to no smearing, with no zero-point, thermal or entropy terms and no spin–orbit coupling. They hold for this slab and coverage, and the slab's size wasn't varied for this case."], "reacting_bonds": {"mechanism_searched": "The molecule's F is drawn towards La, but may end elsewhere. Its H is drawn towards O, but may end elsewhere.", "site_and_mechanism": "over two bonded atoms", "bonds_to_break": ["F91–H92"], "pairs_that_the_search_drew_together": ["La73–F91", "O82–H92"]}, "outcome": "No barrier was found along this path. DFT followed it downhill to the reacted state. It starts 0.20 eV below the reactants apart, with the gas's nearest atom 2.6 Å from one of the surface's.", "values": [{"quantity": "barrier from the path's start to its end", "definition": "No saddle was found, in r²SCAN+rVV10. The other methods didn't test that.", "eV": {"r²SCAN+rVV10": 0.0}}, {"quantity": "reaction energy", "definition": "The energy of the path's end less that of the reactants apart. It's negative where the step releases energy. The product is the minimum in which this path ends, and may not be the lowest.", "eV": {"r²SCAN+rVV10": -1.43, "HSE06-D3(BJ)": -1.47, "rev-vdW-DF2": -1.28, "RPBE": -0.98}, "agreement": "The slab's 3 methods with dispersion agree on the sign, and span 0.19 eV, or 13% of r²SCAN+rVV10's value. RPBE, without dispersion, has the same sign as r²SCAN+rVV10.", "zero_point_term_to_add_eV": {"r²SCAN+rVV10": 0.1}}, {"quantity": "reaction energy to the lowest product found", "definition": "The energy of the same bond's splitting, to the lowest product of a separate search over sites and conformers, which a learned potential proposed and DFT relaxed. No path to that product was calculated. This case's series take this value. Its route or site: over two bonded atoms. In it La73 is bonded to O84, O82, F91, O67, O85, O68 and O64; O85 is bonded to H92, La76, La77 and La73; F91 is bonded to La73, La74 and La77; H92 is bonded to O85. The lowest product also has La55–O82 formed, which its energy includes.", "eV": {"r²SCAN+rVV10": -1.64, "HSE06-D3(BJ)": -1.56, "rev-vdW-DF2": -1.42, "RPBE": -1.04}, "agreement": "The slab's 3 methods with dispersion agree on the sign, and span 0.22 eV, or 13% of r²SCAN+rVV10's value. RPBE, without dispersion, has the same sign as r²SCAN+rVV10."}], "states": {"about": "All of these are r²SCAN+rVV10's, unless a key names another method. An atom's number is its place in the cell, and a bonded neighbour is any atom within about 1.3 times the sum of the covalent radii, which at a saddle can be a mere contact. Energies count from the surface before the step, with any arriving gas far away. Stiff vibrations are the harmonic ones above 1300 cm⁻¹, of the atoms around the reacting bonds alone. A slab's gap and edges are those of the whole thin slab at its k-points, surface states and underside included, so they aren't the material's own. Where a molecule has no bound empty level, its LUMO is a state of its box. The dipole is the whole cell's, and is positive where its positive end is on top. Bader's charges are from VASP's smooth valence density, in basins that critic2 found, and in tests lay up to 0.23 e from those of our DFT code (about 6% of Si's, and 10% of H's). ", "in_order": [{"state": "the surface before the step", "is": "a minimum", "bonded_neighbours_Å": {"La73": "O84 2.35, O82 2.35, O85 2.35, O64 2.72, O68 2.72, O67 2.72", "O82": "La73 2.35, La79 2.35, La74 2.35"}, "bader_charges_e": {"La73": 2.08, "O82": -1.37}, "gap_eV": {"r²SCAN+rVV10": 4.46, "HSE06-D3(BJ)": 5.38}, "band_edges_from_the_vacuum_eV": {"r²SCAN+rVV10": {"highest_filled": -5.8, "lowest_empty": -1.34}, "HSE06-D3(BJ)": {"highest_filled": -6.45, "lowest_empty": -1.07}}, "dipole_e_Å": 0.01}, {"state": "the arriving gas", "is": "a molecule of HF", "lengths_Å": {"F91–H92": 0.92}, "stiff_vibrations_per_cm": [4055], "bonded_neighbours_Å": {"F91": "H92 0.92", "H92": "F91 0.92"}, "bader_charges_e": {"F91": -0.77, "H92": 0.77}, "homo_lumo_gap_eV": {"r²SCAN+rVV10": 9.72, "HSE06-D3(BJ)": 10.73}}, {"state": "the path's start", "is": "no minimum, but the point from which DFT's free relaxation began, as the potential's search placed it", "energy_eV": -0.2, "lengths_Å": {"F91–H92": 0.93, "La73–F91": 4.35, "O82–H92": 2.58}}, {"state": "the path's end", "is": "a minimum", "energy_eV": -1.43, "lengths_Å": {"F91–H92": 1.74, "La73–F91": 2.21, "O82–H92": 0.98}, "stiff_vibrations_per_cm": [3407], "bonded_neighbours_Å": {"La73": "F91 2.21, O84 2.33, O85 2.33, O82 2.65, O64 2.80, O68 2.81, O67 2.86", "O82": "H92 0.98, La74 2.45, La79 2.46, La73 2.65", "F91": "La73 2.21", "H92": "O82 0.98"}, "bader_charges_e": {"La73": 2.12, "O82": -1.42, "F91": -0.79, "H92": 0.67, "sum over the atoms from the gas": -0.12}, "gap_eV": {"r²SCAN+rVV10": 4.41, "HSE06-D3(BJ)": 5.36}, "dipole_e_Å": -0.35}]}, "structures": {"about": "Positions in Å of the reacting groups and the atoms that hold them, with the vacuum along +z. The minima and saddles are r²SCAN+rVV10's. The slab is periodic in its plane, so two bonded atoms may be printed a cell apart.", "the path's start": "O64 0.00 0.09 14.21; O67 3.95 -0.01 14.15; O68 1.88 3.34 14.21; La73 1.94 1.14 15.71; La74 0.00 4.49 15.71; La79 -1.93 1.14 15.71; O82 0.01 2.25 16.52; O84 1.96 -1.15 16.23; O85 3.93 2.27 16.24; F91 0.71 1.57 19.86; H92 0.38 1.86 19.04", "the path's end": "O64 -0.12 0.12 14.22; O67 4.01 -0.06 14.12; O68 1.79 3.44 14.22; La73 1.99 1.11 15.77; La74 -0.01 4.63 15.64; La79 -2.05 1.09 15.64; O82 -0.19 2.37 16.60; O84 1.96 -1.21 16.01; O85 3.99 2.30 16.01; F91 1.68 1.28 17.96; H92 0.25 2.11 17.43"}, "run_times": ["search for the step's paths with the learned potential PET-MAD and D3(BJ) (92 atoms): 602 s on 16 vCPUs (AMD EPYC).", "starts for a second search with the learned potential PET-MAD and D3(BJ) (92 atoms): 292 s on 8 vCPUs (AMD EPYC).", "searches for saddles and their ends with a learned potential, and not DFT (92 atoms): 14 s on one shared H100.", "r²SCAN+rVV10 relaxation in VASP, with the learned potential PET-MAD choosing the steps, 4 runs (90 to 92 atoms): 772 to 4,615 s each on 32 vCPUs (AMD EPYC, Intel Xeon).", "r²SCAN+rVV10 single point in VASP, after a rough start in RPBE, 5 runs (90 to 92 atoms): 615 to 1,415 s each on 32 vCPUs (AMD EPYC, Intel Xeon).", "r²SCAN+rVV10 relaxation of a molecule in VASP, with the learned potential PET-MAD choosing the steps (2 atoms): 112 s on 8 vCPUs (AMD EPYC).", "r²SCAN+rVV10 single point of a molecule in VASP, after a rough start in RPBE (2 atoms): 94 s on 8 vCPUs (AMD EPYC).", "r²SCAN+rVV10 search for saddles and their ends in VASP, with the learned potential PET-MAD choosing the steps (92 atoms): 3,052 s on 32 vCPUs (Intel Xeon).", "search for the lowest product with the learned potential PET-MAD and D3(BJ) (92 atoms): 460 s on 16 vCPUs (AMD EPYC).", "rev-vdW-DF2 single point in VASP, after a rough start in RPBE, 3 runs (90 to 92 atoms): 565 to 671 s each on 16 vCPUs (AMD EPYC, Intel Xeon).", "RPBE single point in VASP, after a rough start in RPBE, 3 runs (90 to 92 atoms): 591 to 829 s each on 16 vCPUs (AMD EPYC, Intel Xeon).", "HSE06-D3(BJ) single point in VASP, after a rough start in RPBE, 3 runs (90 to 92 atoms): 943 to 1,711 s each on 32 vCPUs (AMD EPYC).", "rev-vdW-DF2 single point of a molecule in VASP, after a rough start in RPBE (2 atoms): 34 s on 8 vCPUs (AMD EPYC).", "RPBE single point of a molecule in VASP, after a rough start in RPBE (2 atoms): 20 s on 8 vCPUs (AMD EPYC).", "HSE06-D3(BJ) single point of a molecule in VASP, after a rough start in RPBE (2 atoms): 30 s on 8 vCPUs (AMD EPYC).", "r²SCAN+rVV10 force constants by finite differences in VASP, 2 runs (90 to 92 atoms): 11,502 to 19,924 s each on 32 vCPUs (AMD EPYC).", "r²SCAN+rVV10 force constants by finite differences in VASP (2 atoms): 263 s on 8 vCPUs (AMD EPYC)."]}